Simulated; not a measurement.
{"formula": "Cd2Si2AsP3", "space_group": "C2", "property": "elastic stiffness", "method": {"name": "r²SCAN, from the stresses under strains of about 1% with the atoms relaxed, at 0 K", "program": "dft", "known_error": "In our tests of r²SCAN on semiconductors and insulators without moments, the bulk modulus was typically 6% from the measured one (167 crystals), and the shear modulus 4%, mostly too high (57)."}, "notes": ["The constants are the independent ones, in Voigt's notation, with x along a and y in the plane of a and b.", "The first three moduli are a polycrystal's, as Hill's means of Reuss's and Voigt's bounds, and they give the sound speeds and the Debye temperature. The hydrostatic bulk modulus is a single crystal's, in the limit of zero pressure. The minimum conductivity is Cahill's estimate of what vibrations alone would carry in the same solid fully disordered, at high temperature, and isn't the crystal's.", "An elastically stable crystal can still have unstable vibrations.", "The remaining notes are on the crystal's structure and ground state.", "The gap in r²SCAN is typically 20 to 30% too narrow, by our tests."], "structure": {"cell": {"a": 12.007, "b": 5.73, "c": 5.77, "beta": 118.15}, "sites": [["Cd", "4c", 0.1289, 0, 0.8714], ["Si", "4c", 0.1271, 0.487, 0.3822], ["As", "2a", 0, 0.7015, 0], ["P", "2b", 0, 0.2859, 0.5], ["P", "4c", 0.2497, 0.2394, 0.2969]], "relaxed_in": "r²SCAN", "starting_structure": "a calculated one from the Open Quantum Materials Database"}, "values": {"bulk_modulus_GPa": 79.1, "shear_modulus_GPa": 40.4, "young_modulus_GPa": 104, "poisson_ratio": 0.28, "elastically_stable": true, "elastic_constants_GPa": {"C11": 130, "C12": 61.7, "C13": 42.1, "C22": 120, "C23": 57.9, "C33": 138, "C44": 51.2, "C55": 33.8, "C66": 54.7, "C15": -18.2, "C25": 3.2, "C35": 10.1, "C46": 1.2}, "density_g_per_cm3": 4.26, "hydrostatic_bulk_modulus_GPa": 79.0, "bulk_modulus_bounds_GPa": [79.0, 79.2], "shear_modulus_bounds_GPa": [37.6, 43.1], "universal_anisotropy_index": 0.73, "bulk_over_shear_modulus": 1.96, "young_moduli_along_x_y_z_GPa": [84.4, 78.1, 105], "linear_compressibilities_along_x_y_z_per_TPa": [4.59, 3.95, 4.12], "longitudinal_sound_speed_km_per_s": 5.59, "transverse_sound_speed_km_per_s": 3.08, "mean_sound_speed_km_per_s": 3.43, "debye_temperature_K": 365, "minimum_lattice_thermal_conductivity_W_per_m_K": 0.84}, "ground_state": {"method": "r²SCAN", "program": "dft", "energy_above_hull_meV_per_atom": 3, "magnetic_order": "none"}, "run_times": {"this_property": ["r²SCAN relaxation in a fixed cell for the elastic constants, 9 runs (8 atoms, 120 k-points): from 13 s (4 steps) to 42 s (5 steps) on 16 vCPUs, summing to 3.4 min."]}}